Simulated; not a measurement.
{"subject": "A step of wet etching: the Si–Ge bond of SiH₃–GeH₃, attacked in water by F⁻, with 3 further water molecules", "context": "The cluster is a free molecule that stands for one site of SiGe, with no lattice to hold it. The etchant is met in ammonium fluoride and buffered HF. Clusters and etchants are crossed systematically, so this needn't be a workable etch, and one step's rate isn't a film's etch rate.", "cluster_smiles": "[SiH3:1][GeH3:2]", "etchant_smiles": "[F-:3]", "numbered_atoms": "1 is the centre, 2 leaves it, and 3 or an atom like it attacks. Protons on N, O, S and halogens are free to move, so the names are of the starting forms.", "total_charge": -1, "method": {"search": "A learned potential (OrbMol-v2), with a correction for the solvent that we fitted to DFT, searched at random for the complexes, intermediates and saddles, with protons passing directly or by way of the other molecules. It kept only paths on which the named etchant breaks the named bond, though a water may bind the centre too, and which leave the cluster's other bonds whole. So an attack by another of the molecules, on another bond or on a capping group may be faster. Most of that search ran on a quicker network that we taught to copy the potential, which then refined the lowest. All structures are closed shells, so no path by way of radicals, or of the solid's own electrons and holes, was searched.", "structures_and_vibrations": "B3LYP-D4 in PySCF, in a C-PCM continuum of water with SMD's radii (but at least 2 Å for metals), then converged the lowest candidates, followed each saddle downhill to both its ends by relaxations in short steps, and gave the vibrations, by differences of its forces. Its basis is def2-SVP on H to F, and def2-TZVP on heavier atoms without the main groups' f functions, with diffuse functions on N, chalcogens and halogens. Every structure, vibration and energy here is from DFT or beyond. ", "energies": "Final energies are single points by PySCF, in the def2-TZVPD basis with density fitting, in SMD's continuum of water at 25 °C, with SMD18's radii for Br and I and at least 2 Å for each metal. Elements past Kr have def2's scalar-relativistic core potentials, and there is no other relativity, no spin–orbit coupling and no counterpoise correction. The second continuum is C-PCM, with 1.2 times the van der Waals radii (1.32 Å for H, and at least 2.4 Å for metals) and no surface tensions. The values in a vacuum are on the same structures. There most ions with two or more negative charges don't bind their last electrons, which only the basis holds in. CCSD(T) is a composite estimate of its basis limit in a vacuum, with ωB97M-V's solvation energy added: Hartree–Fock in quadruple zeta, MP2's correlation extrapolated from triple and quadruple zeta (both by PySCF), and Psi4's DLPNO-CCSD(T) less its local MP2 in triple zeta, with its normal cut-offs, but for a tight one on pairs and looser ones on triples. The bases are jun-cc-pV(n+d)Z for H, B to F and Al to Cl, cc-pwCVnZ for the d block, and aug-cc-pwCVnZ less its highest diffuse shell for the heavier p block, with core potentials from Cu on. The d block's outer cores and the heavier p block's d shells are correlated, and other cores are frozen. On 14 small reactions of ours, the local approximation was 0.014 eV (0.6% of their mean size) from canonical CCSD(T) on average, and at most 0.04 eV (3%), and bound every complex a little too weakly.", "charges_and_bond_orders": "Charges, Wiberg's bond orders (both in intrinsic atomic orbitals) and frontier levels are ωB97M-V's in SMD. Atoms are numbered by their lines in that point's own structure, and angles are in degrees.", "free_energies": "A free energy adds to each method's energy the zero-point and thermal terms of a rigid rotor and harmonic oscillator, with Grimme's free-rotor entropy for soft modes, at 1 mol/L. Each state is the lowest arrangement that was found for it, with no symmetry number or entropy of conformers, so values are for one bond. Changes of conformer and of hydrogen bonds, the moves of protons away from an intermediate's centre or within the reactants' and products' complexes, and a metal's uptake of water are all taken to be fast.", "barriers_and_rates": "The barrier is the largest rise in free energy along the path, from the separate reactants, their complex, or any intermediate that is reached before that rise's top. B3LYP-D4, with estimated thermal terms, judges which minima off the path are so reached. But where such a minimum seemed deep enough to raise the barrier, and its way in lay within about 30 kJ/mol of that top, ωB97M-V at 25 °C settles it for all methods. Every method's barrier is along the path that is lowest by ωB97M-V, which needn't be its own lowest. Rates are Eyring's, with no tunnelling or recrossing. The continuum is that of pure water at 25 °C at every temperature, which is a rough stand-in for a hot or concentrated bath, and its own entropy is counted in the energy. Bringing molecules together costs a gas's entropy here, so a barrier from the separate reactants probably grows too fast with temperature, by roughly 15 kJ/mol in 100 K, and these rates give no reliable activation energy."}, "known_errors": "These calculations missed their check against measurements, in every method. On 31 measured rates of molecules in water, ωB97M-V's barriers are 13 kJ/mol (17%) off on average, which is over a hundredfold in rate. It orders 49 of 53 clearly different pairs of molecules' rates rightly, but its differences are about as far off as the measured ones are large. Against 19 etch rates of Si, Ge and their compounds, each taken as one site's barrier, it's 27 kJ/mol (30%) off, and orders only 16 of 21 clear pairs rightly, so it doesn't predict selectivities. Its 22 activation energies are 30 kJ/mol (51%) too low on average. No molecule tested an oxidation, fluoride's attack on Si, or any bond of Si or Ge but Si–O, and nothing tested HfO₂, ZrO₂, a low-k film or any III–V compound but AlN. For bonds of Ge, ωB97M-V rightly makes SiGe slower than Si in TMAH, but with a barrier 40 kJ/mol (46%) too high. That of Ge in H₂O₂ is 57 (83%) too high, which wrongly makes it slower than Si there, though it really etches far faster. In our own tests, three new searches in place of the one, with an earlier and less thorough way of following them up, moved 102 barriers by 4 kJ/mol (6%) on average, 13 of them by over 10, and by at most 26. Converging and vibrating the structures again in a triple-zeta basis on every atom moved 21 smaller cases' barriers by 1.2 kJ/mol (1.4%) on average, and by at most 4. The forces leave out the grid's response. Adding it, on a finer grid, moved 34 structures' free energies by 0.3 kJ/mol on average (0.4% of a typical barrier), and by at most 3.", "separate_reactants": {"about": "The zero of every level is the cluster alone at 1 mol/L, and the etchant together with its waters at 1 mol/L, each in the continuum.", "cluster": {"centre": "Si1", "centre's_charge": 0.43, "centre's_neighbours": [{"atoms": "Si1–Ge2", "group": "GeH₃, which leaves", "length_ang": 2.39, "bond_order": 1.01, "charge": 0.23}, {"atoms": "Si1–H3", "group": "H", "length_ang": 1.486, "bond_order": 0.96, "charge": -0.13, "angle_from_the_leaving_atom": 110}, {"atoms": "Si1–H4", "group": "H", "length_ang": 1.486, "bond_order": 0.96, "charge": -0.13, "angle_from_the_leaving_atom": 110}, {"atoms": "Si1–H5", "group": "H", "length_ang": 1.486, "bond_order": 0.96, "charge": -0.13, "angle_from_the_leaving_atom": 110}], "highest_filled_eV": -10.049, "lowest_empty_eV": 1.314}, "etchant_with_its_waters": {"molecules": "F⁻ + 3 H₂O", "highest_filled_eV": -11.043, "imaginary_modes_counted_as_real_per_cm": ["44i"]}}, "mechanism": "associative: the centre takes a new group, and the bond breaks afterwards", "lowest_path_found": [{"point": "the reactants' complex", "molecules": "GeSiH₆ + F⁻ + 3 H₂O", "free_energy_at_25_C_kJ_per_mol": {"ωB97M-V": 35.8, "PBE0-D3(BJ)": 35.5, "r²SCAN-D4": 35.0, "LC-ωPBE-D3(BJ)": 36.1, "CCSD(T)": 37.8, "ωB97M-V in C-PCM": 43.9}, "energy_without_thermal_terms_by_ωB97M-V_kJ_per_mol": -19.0, "centre": "Si1", "centre's_charge": 0.43, "centre's_neighbours": [{"atoms": "Si1–Ge2", "group": "GeH₃, which leaves", "length_ang": 2.389, "bond_order": 1.01, "charge": 0.22}, {"atoms": "Si1–H7", "group": "H", "length_ang": 1.487, "bond_order": 0.96, "charge": -0.13, "angle_from_the_leaving_atom": 110}, {"atoms": "Si1–H8", "group": "H", "length_ang": 1.485, "bond_order": 0.96, "charge": -0.13, "angle_from_the_leaving_atom": 111}, {"atoms": "Si1–H9", "group": "H", "length_ang": 1.486, "bond_order": 0.96, "charge": -0.13, "angle_from_the_leaving_atom": 110}]}, {"point": "saddle 1", "what": "Between the two ends of its descents, Si1–F3 forms.", "unstable_mode_per_cm": "115i", "that_mode_mostly_changes": ["Si1–F3"], "free_energy_at_25_C_kJ_per_mol": {"ωB97M-V": 54.2, "PBE0-D3(BJ)": 56.6, "r²SCAN-D4": 52.2, "LC-ωPBE-D3(BJ)": 62.9, "CCSD(T)": 58.2, "ωB97M-V in C-PCM": 46.4}, "energy_without_thermal_terms_by_ωB97M-V_kJ_per_mol": -6.1, "centre": "Si1", "centre's_charge": 0.58, "centre's_neighbours": [{"atoms": "Si1–Ge2", "group": "GeH₃, which leaves", "length_ang": 2.449, "bond_order": 0.89, "charge": 0.1}, {"atoms": "Si1–F3", "group": "F", "length_ang": 2.174, "bond_order": 0.17, "charge": -0.68, "hydrogen_bonds_accepted": 2, "angle_from_the_leaving_atom": 180}, {"atoms": "Si1–H7", "group": "H", "length_ang": 1.481, "bond_order": 0.94, "charge": -0.16, "angle_from_the_leaving_atom": 99}, {"atoms": "Si1–H8", "group": "H", "length_ang": 1.482, "bond_order": 0.93, "charge": -0.16, "angle_from_the_leaving_atom": 99}, {"atoms": "Si1–H9", "group": "H", "length_ang": 1.481, "bond_order": 0.94, "charge": -0.16, "angle_from_the_leaving_atom": 99}]}, {"point": "intermediate 1", "what": "an adduct", "molecules": "GeSiH₆F⁻ + 3 H₂O", "free_energy_at_25_C_kJ_per_mol": {"ωB97M-V": 44.5, "PBE0-D3(BJ)": 47.4, "r²SCAN-D4": 43.2, "LC-ωPBE-D3(BJ)": 57.1, "CCSD(T)": 46.6, "ωB97M-V in C-PCM": 35.7}, "energy_without_thermal_terms_by_ωB97M-V_kJ_per_mol": -14.1, "centre": "Si1", "centre's_charge": 0.69, "centre's_neighbours": [{"atoms": "Si1–Ge2", "group": "GeH₃, which leaves", "length_ang": 2.512, "bond_order": 0.8, "charge": 0.03}, {"atoms": "Si1–F3", "group": "F", "length_ang": 1.898, "bond_order": 0.29, "charge": -0.65, "hydrogen_bonds_accepted": 2, "angle_from_the_leaving_atom": 180}, {"atoms": "Si1–H7", "group": "H", "length_ang": 1.486, "bond_order": 0.91, "charge": -0.18, "angle_from_the_leaving_atom": 93}, {"atoms": "Si1–H8", "group": "H", "length_ang": 1.487, "bond_order": 0.91, "charge": -0.18, "angle_from_the_leaving_atom": 93}, {"atoms": "Si1–H9", "group": "H", "length_ang": 1.487, "bond_order": 0.91, "charge": -0.18, "angle_from_the_leaving_atom": 93}], "imaginary_modes_counted_as_real_per_cm": ["23i"]}, {"point": "held point 1", "what": "No lower saddle was found for this part, in which Si1–Ge2 breaks. In its place this is the structure relaxed with Si1–Ge2 held apart, from which DFT falls to the bonded side when it's let go.", "force_left_on_that_bond_eV_per_ang": 0.1, "free_energy_at_25_C_kJ_per_mol": {"ωB97M-V": 57.4, "PBE0-D3(BJ)": 67.1, "r²SCAN-D4": 62.0, "LC-ωPBE-D3(BJ)": 83.1, "CCSD(T)": 59.7, "ωB97M-V in C-PCM": 51.7}, "energy_without_thermal_terms_by_ωB97M-V_kJ_per_mol": 9.7, "note": "By ωB97M-V, with the thermal terms, it lies under a neighbouring minimum, and so is no barrier from that side.", "centre": "Si1", "centre's_charge": 1.08, "centre's_neighbours": [{"atoms": "Si1–Ge2", "group": "GeH₃, which leaves", "length_ang": 3.907, "bond_order": 0.05, "charge": -0.4}, {"atoms": "Si1–F3", "group": "F", "length_ang": 1.638, "bond_order": 0.6, "charge": -0.6, "hydrogen_bonds_accepted": 0, "angle_from_the_leaving_atom": 166}, {"atoms": "Si1–H7", "group": "H", "length_ang": 1.475, "bond_order": 0.92, "charge": -0.17, "angle_from_the_leaving_atom": 86}, {"atoms": "Si1–H8", "group": "H", "length_ang": 1.476, "bond_order": 0.92, "charge": -0.17, "angle_from_the_leaving_atom": 61}, {"atoms": "Si1–H9", "group": "H", "length_ang": 1.476, "bond_order": 0.92, "charge": -0.17, "angle_from_the_leaving_atom": 75}], "other_imaginary_modes_counted_as_real_per_cm": ["16i"]}, {"point": "intermediate 2", "what": "an intermediate with the bond broken and a new group on the centre", "molecules": "SiH₃F + GeH₃⁻ + 3 H₂O", "free_energy_at_25_C_kJ_per_mol": {"ωB97M-V": 59.5, "PBE0-D3(BJ)": 68.4, "r²SCAN-D4": 64.5, "LC-ωPBE-D3(BJ)": 87.6, "CCSD(T)": 62.1, "ωB97M-V in C-PCM": 53.4}, "energy_without_thermal_terms_by_ωB97M-V_kJ_per_mol": 6.8, "centre": "Si1", "centre's_charge": 1.01, "centre's_neighbours": [{"atoms": "Si1–Ge2", "group": "GeH₃, which leaves", "length_ang": 3.563, "bond_order": 0.07, "charge": -0.33}, {"atoms": "Si1–F3", "group": "F", "length_ang": 1.667, "bond_order": 0.54, "charge": -0.61, "hydrogen_bonds_accepted": 1, "angle_from_the_leaving_atom": 163}, {"atoms": "Si1–H7", "group": "H", "length_ang": 1.476, "bond_order": 0.92, "charge": -0.16, "angle_from_the_leaving_atom": 94}, {"atoms": "Si1–H8", "group": "H", "length_ang": 1.473, "bond_order": 0.92, "charge": -0.17, "angle_from_the_leaving_atom": 71}, {"atoms": "Si1–H9", "group": "H", "length_ang": 1.473, "bond_order": 0.92, "charge": -0.17, "angle_from_the_leaving_atom": 68}], "imaginary_modes_counted_as_real_per_cm": ["30i"]}, {"point": "held point 2", "what": "No lower saddle was found for this part, in which Si1–O4 forms. In its place this is the structure relaxed with Si1–O4 held apart, from which DFT falls to the bonded side when it's let go.", "force_left_on_that_bond_eV_per_ang": 0.09, "free_energy_at_25_C_kJ_per_mol": {"ωB97M-V": 61.5, "PBE0-D3(BJ)": 72.9, "r²SCAN-D4": 67.0, "LC-ωPBE-D3(BJ)": 89.3, "CCSD(T)": 63.8, "ωB97M-V in C-PCM": 53.9}, "energy_without_thermal_terms_by_ωB97M-V_kJ_per_mol": 9.7, "centre": "Si1", "centre's_charge": 1.09, "centre's_neighbours": [{"atoms": "Si1–Ge2", "group": "GeH₃, which leaves", "length_ang": 4.26, "bond_order": 0, "charge": -0.4}, {"atoms": "Si1–F3", "group": "F", "length_ang": 1.637, "bond_order": 0.6, "charge": -0.6, "hydrogen_bonds_accepted": 0, "angle_from_the_leaving_atom": 120}, {"atoms": "Si1–O4", "group": "OH₂", "length_ang": 3.367, "bond_order": 0.04, "charge": -0.84, "hydrogen_bonds_accepted": 0, "angle_from_the_leaving_atom": 59}, {"atoms": "Si1–H7", "group": "H", "length_ang": 1.475, "bond_order": 0.92, "charge": -0.17, "angle_from_the_leaving_atom": 71}, {"atoms": "Si1–H8", "group": "H", "length_ang": 1.474, "bond_order": 0.92, "charge": -0.17, "angle_from_the_leaving_atom": 42}, {"atoms": "Si1–H9", "group": "H", "length_ang": 1.477, "bond_order": 0.92, "charge": -0.17, "angle_from_the_leaving_atom": 131}]}, {"point": "intermediate 3", "what": "an intermediate with the bond broken and a new group on the centre", "molecules": "SiH₅OF + GeH₃⁻ + 2 H₂O", "free_energy_at_25_C_kJ_per_mol": {"ωB97M-V": 56.4, "PBE0-D3(BJ)": 66.4, "r²SCAN-D4": 60.4, "LC-ωPBE-D3(BJ)": 84.0, "CCSD(T)": 62.6, "ωB97M-V in C-PCM": 45.4}, "energy_without_thermal_terms_by_ωB97M-V_kJ_per_mol": -5.8, "centre": "Si1", "centre's_charge": 1.06, "centre's_neighbours": [{"atoms": "Si1–Ge2", "group": "GeH₃, which leaves", "length_ang": 4.929, "bond_order": 0, "charge": -0.39}, {"atoms": "Si1–F3", "group": "F", "length_ang": 1.706, "bond_order": 0.48, "charge": -0.67, "hydrogen_bonds_accepted": 0, "angle_from_the_leaving_atom": 122}, {"atoms": "Si1–O5", "group": "OH₂", "length_ang": 2.099, "bond_order": 0.31, "charge": -0.74, "hydrogen_bonds_accepted": 0, "angle_from_the_leaving_atom": 60}, {"atoms": "Si1–H7", "group": "H", "length_ang": 1.479, "bond_order": 0.91, "charge": -0.2, "angle_from_the_leaving_atom": 108}, {"atoms": "Si1–H8", "group": "H", "length_ang": 1.478, "bond_order": 0.91, "charge": -0.2, "angle_from_the_leaving_atom": 114}, {"atoms": "Si1–H9", "group": "H", "length_ang": 1.479, "bond_order": 0.9, "charge": -0.2, "angle_from_the_leaving_atom": 26}]}, {"point": "saddle 2", "what": "Between the two ends of its descents, H13 moves from O4 to Ge2.", "unstable_mode_per_cm": "1265i", "that_mode_mostly_changes": ["O4–H13", "Ge2–H13"], "free_energy_at_25_C_kJ_per_mol": {"ωB97M-V": 71.6, "PBE0-D3(BJ)": 76.6, "r²SCAN-D4": 65.0, "LC-ωPBE-D3(BJ)": 88.9, "CCSD(T)": 78.6, "ωB97M-V in C-PCM": 59.9}, "energy_without_thermal_terms_by_ωB97M-V_kJ_per_mol": 21.7, "centre": "Si1", "centre's_charge": 1.06, "centre's_neighbours": [{"atoms": "Si1–Ge2", "group": "GeH₃, which leaves", "length_ang": 4.258, "bond_order": 0, "charge": -0.11}, {"atoms": "Si1–F3", "group": "F", "length_ang": 1.733, "bond_order": 0.45, "charge": -0.68, "hydrogen_bonds_accepted": 0, "angle_from_the_leaving_atom": 137}, {"atoms": "Si1–O4", "group": "OH₂", "length_ang": 1.986, "bond_order": 0.37, "charge": -0.76, "hydrogen_bonds_accepted": 1, "angle_from_the_leaving_atom": 43}, {"atoms": "Si1–H7", "group": "H", "length_ang": 1.483, "bond_order": 0.9, "charge": -0.2, "angle_from_the_leaving_atom": 129}, {"atoms": "Si1–H8", "group": "H", "length_ang": 1.481, "bond_order": 0.9, "charge": -0.21, "angle_from_the_leaving_atom": 64}, {"atoms": "Si1–H9", "group": "H", "length_ang": 1.483, "bond_order": 0.9, "charge": -0.21, "angle_from_the_leaving_atom": 71}], "other_changing_bonds": [{"atoms": "Ge2–H13", "length_ang": 1.855, "bond_order": 0.54}, {"atoms": "O4–H13", "length_ang": 1.249, "bond_order": 0.39}]}, {"point": "the products' complex", "molecules": "SiH₄OF⁻ + GeH₄ + 2 H₂O", "free_energy_at_25_C_kJ_per_mol": {"ωB97M-V": -27.5, "PBE0-D3(BJ)": -6.8, "r²SCAN-D4": -17.4, "LC-ωPBE-D3(BJ)": -16.3, "CCSD(T)": -20.1, "ωB97M-V in C-PCM": -26.9}, "energy_without_thermal_terms_by_ωB97M-V_kJ_per_mol": -78.5, "centre": "Si1", "centre's_charge": 1.06, "centre's_neighbours": [{"atoms": "Si1–Ge2", "group": "GeH₄, which leaves", "length_ang": 4.212, "bond_order": 0, "charge": 0.38}, {"atoms": "Si1–F3", "group": "F", "length_ang": 1.852, "bond_order": 0.36, "charge": -0.67, "hydrogen_bonds_accepted": 1}, {"atoms": "Si1–O4", "group": "OH", "length_ang": 1.798, "bond_order": 0.53, "charge": -0.93, "hydrogen_bonds_accepted": 1}, {"atoms": "Si1–H7", "group": "H", "length_ang": 1.491, "bond_order": 0.89, "charge": -0.22}, {"atoms": "Si1–H8", "group": "H", "length_ang": 1.491, "bond_order": 0.88, "charge": -0.23}, {"atoms": "Si1–H9", "group": "H", "length_ang": 1.487, "bond_order": 0.89, "charge": -0.22}], "imaginary_modes_counted_as_real_per_cm": ["21i"]}], "barrier": {"at_25_C_kJ_per_mol": {"ωB97M-V": 71.6, "PBE0-D3(BJ)": 76.6, "r²SCAN-D4": 67.0, "LC-ωPBE-D3(BJ)": 89.3, "CCSD(T)": 78.6, "ωB97M-V in C-PCM": 59.9}, "range_over_the_methods_kJ_per_mol": 29.4, "that_range_as_percent_of_ωB97M-V's_barrier": 41, "by_ωB97M-V_it_runs": "from the separate reactants to saddle 2", "its_parts_by_ωB97M-V_kJ_per_mol": {"energy_in_a_vacuum": -46.0, "the_continuum": 67.7, "zero_point_energy": -1.8, "thermal_enthalpy": -2.3, "minus_T_times_entropy": 54.0}, "the_same_rise_by_the_structures'_B3LYP-D4_kJ_per_mol": 90.5}, "rates": [{"celsius": 25, "barrier_by_ωB97M-V_kJ_per_mol": 71.6, "log10_of_the_rate_per_second_with_1_mol_per_L_of_etchant": {"ωB97M-V": 0.3, "PBE0-D3(BJ)": -0.6, "r²SCAN-D4": 1.0, "LC-ωPBE-D3(BJ)": -2.9, "CCSD(T)": -1.0, "ωB97M-V in C-PCM": 2.3}, "log10_of_the_dilute_rate_constant_from_the_separate_reactants_by_ωB97M-V_L_per_mol_s": 0.3}, {"celsius": 80, "barrier_by_ωB97M-V_kJ_per_mol": 81.5, "log10_of_the_rate_per_second_with_1_mol_per_L_of_etchant": {"ωB97M-V": 0.8, "PBE0-D3(BJ)": 0.1, "r²SCAN-D4": 1.6, "LC-ωPBE-D3(BJ)": -1.8, "CCSD(T)": -0.2, "ωB97M-V in C-PCM": 2.5}}], "net_reaction": {"about": "That bond's reaction with the neutral reagent, between separate molecules in the continuum with no explicit water, each at 1 mol/L but for water, which is pure. Against eight measured equilibria, ωB97M-V's net reactions are 28 kJ/mol (109%) too favourable for the four in which HF replaces a borate's OH, and 6 (47%) off on average for the rest. Against the NBS tables (Wagman et al., J. Phys. Chem. Ref. Data 11, Suppl. 2, 1982), ωB97M-V in SMD hydrates a lone HF 14 kJ/mol (43%) too weakly, and a water 4 kJ/mol (16%) too strongly, which by itself makes the side with HF too high.", "smiles": "F + [SiH3][GeH3] >> F[SiH3] + [GeH4]", "free_energy_at_25_C_kJ_per_mol": {"ωB97M-V": -100.3, "PBE0-D3(BJ)": -81.8, "r²SCAN-D4": -96.2, "LC-ωPBE-D3(BJ)": -90.6, "CCSD(T)": -96.5, "ωB97M-V in C-PCM": -101.6}, "energy_without_thermal_terms_by_ωB97M-V_kJ_per_mol": -94.6}, "starts_in_the_search": 9353, "series": ["Si–GeH₃, with H or GeH₃ on the centre, in which what changes is the number of GeH₃ groups on the centre", "Si–GeH₃, with H or OH on the centre, in which what changes is the number of OH groups on the centre", "Si–GeH₃, with H or F on the centre, in which what changes is the number of F groups on the centre", "MH₃–M′H₃, in which what changes is the elements M and M′", "SiH₃–GeH₃ with each etchant"], "structures_ang": {"the separate cluster": ["Si -0.064 -1.006 -0.659", "Ge 0.063 0.990 0.649", "H -1.444 -1.201 -1.174", "H 0.865 -0.924 -1.816", "H 0.305 -2.189 0.162", "H -0.323 2.220 -0.197", "H 1.495 1.201 1.182", "H -0.896 0.911 1.854"], "the reactants' complex": ["Si -1.128 2.089 -0.483", "Ge 0.462 0.754 -1.666", "F 0.246 -1.588 1.586", "O -2.057 -1.446 0.403", "O 1.307 0.576 2.519", "O 1.789 -2.676 -0.190", "H -0.781 3.527 -0.633", "H -1.137 1.759 0.965", "H -2.493 1.878 -1.031", "H 0.680 1.327 -3.082", "H -0.022 -0.703 -1.816", "H 1.820 0.741 -0.939", "H -1.843 -1.337 -0.535", "H -1.168 -1.490 0.855", "H 0.642 1.270 2.401", "H 0.877 -0.249 2.154", "H 1.608 -2.180 -1.001", "H 1.197 -2.253 0.494"], "saddle 1": ["Si -0.965 -0.748 -0.700", "Ge -1.017 -2.633 -2.263", "F -0.923 0.925 0.687", "O 0.691 2.781 -0.187", "O 0.422 0.323 2.840", "O 2.410 2.130 1.961", "H -1.599 0.277 -1.561", "H 0.501 -0.666 -0.500", "H -1.775 -1.337 0.392", "H -2.444 -3.048 -2.734", "H -0.408 -3.955 -1.706", "H -0.240 -2.394 -3.593", "H 1.023 2.481 -1.047", "H 0.048 2.075 0.100", "H 0.679 -0.608 2.761", "H -0.125 0.509 2.027", "H 1.810 1.460 2.356", "H 1.911 2.427 1.168"], "intermediate 1": ["Si -1.031 -0.847 -0.825", "Ge -2.257 -3.039 -0.899", "F -0.107 0.809 -0.773", "O -0.438 2.499 1.365", "O 2.337 2.486 1.972", "O 2.518 0.887 -0.260", "H -2.288 -0.063 -0.694", "H -0.424 -1.059 -2.165", "H -0.271 -1.231 0.394", "H -3.135 -3.393 0.353", "H -1.373 -4.328 -1.042", "H -3.284 -3.227 -2.070", "H 0.497 2.576 1.654", "H -0.387 1.902 0.589", "H 2.494 1.916 1.179", "H 2.782 3.323 1.770", "H 2.806 -0.017 -0.061", "H 1.560 0.806 -0.485"], "held point 1": ["Si 0.359 0.906 -2.152", "Ge -1.402 -1.799 0.049", "F 0.889 1.854 -3.377", "O 1.569 1.552 2.146", "O -1.197 1.270 1.667", "O 1.851 -0.998 0.976", "H 0.312 1.762 -0.951", "H -0.978 0.420 -2.548", "H 1.338 -0.191 -2.021", "H -1.055 -2.691 -1.228", "H -2.917 -1.527 -0.372", "H -1.731 -3.030 1.010", "H 0.595 1.581 2.023", "H 1.804 0.687 1.746", "H -1.530 1.898 1.007", "H -1.136 0.414 1.176", "H 2.327 -1.010 0.130", "H 0.902 -1.099 0.720"], "intermediate 2": ["Si -0.686 -1.643 0.512", "Ge 2.664 -0.504 0.928", "F -2.310 -1.721 0.147", "O -3.188 0.521 -1.515", "O -1.232 2.129 -0.380", "O 1.285 1.614 -1.346", "H -0.437 -2.949 1.151", "H -0.070 -1.464 -0.814", "H -0.610 -0.478 1.412", "H 2.793 -0.394 2.521", "H 3.801 -1.626 0.792", "H 1.476 -1.607 1.018", "H -2.485 1.096 -1.130", "H -3.077 -0.323 -1.047", "H -1.197 1.927 0.567", "H -0.318 1.942 -0.711", "H 1.812 2.426 -1.417", "H 1.779 1.055 -0.688"], "held point 2": ["Si 1.593 -1.104 1.426", "Ge 0.109 2.464 -0.366", "F 1.966 -1.127 3.020", "O 0.844 -0.993 -1.855", "O -1.633 -1.815 -0.883", "O -2.675 0.566 -0.003", "H 2.703 -0.406 0.748", "H 0.312 -0.385 1.305", "H 1.483 -2.516 1.005", "H 0.436 3.904 -0.989", "H 1.182 1.705 -1.297", "H 1.134 2.618 0.856", "H -0.040 -1.275 -1.522", "H 0.880 -0.035 -1.678", "H -1.473 -2.379 -0.112", "H -2.031 -0.986 -0.514", "H -2.885 0.566 0.944", "H -1.906 1.197 -0.086"], "intermediate 3": ["Si -0.428 -2.104 -1.125", "Ge -0.914 2.453 0.689", "F -1.759 -3.004 -1.701", "O 1.391 1.396 -1.536", "O 1.257 -1.063 -0.432", "O 0.901 -0.472 2.190", "H 0.269 -1.997 -2.424", "H 0.018 -3.105 -0.133", "H -1.209 -0.941 -0.650", "H -2.467 2.109 0.503", "H -0.793 1.599 2.052", "H -1.181 3.827 1.468", "H 0.706 1.822 -0.947", "H 0.997 1.417 -2.423", "H 1.353 -0.176 -0.876", "H 1.172 -0.861 0.539", "H 0.271 0.279 2.157", "H 0.417 -1.177 2.648"], "saddle 2": ["Si -0.097 0.159 2.414", "Ge -0.683 -1.929 -1.250", "F 0.692 -0.135 3.929", "O -0.932 0.514 0.647", "O 0.550 2.325 -0.770", "O 2.198 0.490 -2.060", "H -0.460 1.554 2.762", "H 1.122 -0.121 1.619", "H -1.101 -0.912 2.624", "H 0.590 -1.948 -2.189", "H -1.794 -2.232 -2.326", "H -0.538 -3.358 -0.601", "H -0.869 -0.469 -0.121", "H -1.877 0.737 0.696", "H -0.028 2.781 -1.400", "H -0.050 1.723 -0.262", "H 1.667 -0.324 -2.087", "H 1.610 1.147 -1.620"], "the products' complex": ["Si 0.000 1.690 0.783", "Ge -0.648 -2.066 -1.011", "F -0.166 1.095 2.528", "O 0.261 2.225 -0.914", "O -0.192 -1.526 3.026", "O 1.785 0.705 -2.519", "H -0.339 3.051 1.289", "H -1.132 0.781 0.444", "H 1.401 1.194 0.828", "H 0.739 -1.574 -0.563", "H -0.499 -3.401 -1.763", "H -1.543 -2.278 0.224", "H -1.291 -1.022 -1.939", "H -0.536 2.561 -1.351", "H 1.688 -0.198 -2.181", "H -0.540 -1.932 2.217", "H -0.187 -0.558 2.830", "H 1.200 1.253 -1.928"]}, "run_times": ["search by a learned potential (OrbMol-v2) plus a model of solvation, 2 runs (10 to 18 atoms): 170 to 1,077 s each on 16 vCPUs (AMD EPYC, Intel Xeon).", "convergence of saddles, with the descents to their ends, by B3LYP-D4 in C-PCM water, in PySCF, 5 runs (18 atoms): 390 to 816 s each on 4 vCPUs (AMD EPYC, Intel Xeon).", "relaxation of the lowest candidates by B3LYP-D4 in C-PCM water, in PySCF, 10 runs (2 to 18 atoms): 12 to 367 s each on 4 vCPUs (AMD EPYC, Intel Xeon).", "vibrations by B3LYP-D4 in C-PCM water, in PySCF, 9 runs (18 atoms): 196 to 329 s each on 16 vCPUs (AMD EPYC, Intel Xeon).", "search by a learned potential (OrbMol-v2) plus a model of solvation, 4 runs (2 to 8 atoms): 11 to 20 s each on 4 vCPUs (AMD EPYC).", "vibrations by B3LYP-D4 in C-PCM water, in PySCF, 5 runs (2 to 10 atoms): 7 to 75 s each on 4 vCPUs (AMD EPYC, Intel Xeon).", "def2-TZVPD single points in PySCF, in four functionals in SMD water, and in ωB97M-V also in C-PCM and a vacuum, 14 runs (2 to 18 atoms): 11 to 229 s each on 4 vCPUs (AMD EPYC, Intel Xeon)."]}